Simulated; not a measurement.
{"formula": "Al2Si2O5(OH)4", "space_group": "Cc", "property": "spontaneous polarisation and its reversal", "method": {"name": "r²SCAN+rVV10, with a search for a non-polar structure from which the Berry phase could be followed, at 0 K", "program": "The DFT code, with our own scripts for that search", "known_error": "The search can miss a real ferroelectric, as in our tests it did NaNO₂, which reverses by turning its groups."}, "notes": ["The remaining notes are on the crystal's structure and ground state.", "The gap in r²SCAN+rVV10 is typically 20 to 30% too narrow, by our tests."], "structure": {"cell": {"a": 5.14, "b": 8.928, "c": 14.252, "beta": 96.56}, "sites": [["Al", "4a", 0, 0.0846, 0], ["Al", "4a", 0.0053, 0.2503, 0.499], ["H", "4a", 0.1226, 0.2459, 0.8694], ["H", "4a", 0.1421, 0.0803, 0.3716], ["H", "4a", 0.1085, 0.4427, 0.3748], ["H", "4a", 0.4311, 0.1784, 0.574], ["Si", "4a", 0.4069, 0.1009, 0.1923], ["Si", "4a", 0.4194, 0.4296, 0.1932], ["O", "4a", 0.099, 0.0817, 0.4356], ["O", "4a", 0.1523, 0.4939, 0.2282], ["O", "4a", 0.1602, 0.0327, 0.2406], ["O", "4a", 0.173, 0.3913, 0.4317], ["O", "4a", 0.1742, 0.2262, 0.9353], ["O", "4a", 0.3374, 0.2719, 0.5755], ["O", "4a", 0.3422, 0.1108, 0.0799], ["O", "4a", 0.4114, 0.4209, 0.0805], ["O", "4a", 0.4651, 0.2642, 0.2402]], "relaxed_in": "r²SCAN+rVV10", "starting_structure": "a measured one from the Crystallography Open Database"}, "values": {"spontaneous_polarisation_μC_per_cm2": null, "switching_barrier_upper_bound_meV_per_atom": null, "polar_well_depth_upper_bound_meV_per_atom": null, "ideal_switching_field_upper_bound_MV_per_cm": null}, "ground_state": {"method": "r²SCAN+rVV10", "program": "dft", "energy_above_hull_meV_per_atom": 10, "magnetic_order": "none"}, "notes_on_the_results": {"notes": ["No polarisation is given. It would be the change from a non-polar structure that lies halfway between the crystal and a copy with its whole polarisation reversed. No such structure was found in the crystal's own cell that the atoms could reach by moving directly, without colliding. A non-polar structure that leads to no such copy may still lie nearby. Each atom is taken straight to a nearby place of its kind in the reversed copy, so routes on which a group turns far, and most on which layers slide, aren't tried."]}}